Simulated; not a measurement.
{"title": "On fluorinated monoclinic ZrO₂(-111), with 18.0 F per nm², one Zr atom takes 1 OH in exchange for the surface's halide", "sort": "ligand exchange", "process": "A model of a step in thermal atomic layer etching. Materials and reagents are varied systematically, so this pair needn't be a known or workable etch.", "surface": "fluorinated monoclinic ZrO₂(-111), with 18.0 F per nm². The reacting atom is one of the top Zr atoms, chosen for its bonds to F. As prepared it has 5 F and 3 O as neighbours, of which 1 F is terminal. But the starting surface here is a rebuilt form that a search found, 0.85 eV below the prepared one in r²SCAN+rVV10, in which the Zr atom has already come out onto the surface, 6.4 Å from its site, and has 6 F as neighbours. An O and an F have also traded sites 8 Å from that atom, which gives 0.2 eV of that gain.", "notation": "Each energy is that of its equation's right side less the left, so it's negative where energy is released. What isn't in square brackets is a gas.", "series": [{"series": "On fluorides and fluorinated surfaces, a metal atom takes 1 OH in exchange for the surface's halide", "what_changes": "the surface", "here": "fluorinated monoclinic ZrO₂(-111), with 18.0 F per nm²"}, {"series": "On fluorinated monoclinic ZrO₂(-111), with 18.0 F per nm², one Zr atom takes 1 of an anionic ligand in exchange for the surface's halide", "what_changes": "the ligand", "here": "OH"}, {"series": "On fluorinated monoclinic ZrO₂(-111), with 18.0 F per nm², one Zr atom takes one OH after another", "what_changes": "their number", "here": 1}], "method": {"slab": "The slab was cut from the bulk crystal, with 3 trilayers, of which the lowest is held. Some of the top layer's O were each exchanged for two F, at places that were sought with the learned potential PET-MAD and ranked in r²SCAN+rVV10. That layer is an oxyfluoride, with about a quarter of the F below the surface. Its back has the same ending, which is held too. For this record DFT relaxed all but the 48 held atoms of the slab's 132 (Zr₃₆O₄₈F₄₈), in a periodic cell of 11.97 by 12.18 Å at 114° (1.33 nm²) that is 30 Å high.", "dft": "Plane-wave PAW DFT in our DFT code, with a cutoff of 570 eV (around which the plane waves fade out), the Γ point alone, Gaussian smearing of 0.02 eV and a dipole correction. Each gas is one molecule in a box, at the same cutoff. Structures were converged on r²SCAN+rVV10's own forces, to 0.03 eV/Å unless a doubt says otherwise, by our optimiser, in which a learned potential only chooses the next point. Each energy is then a single point with a search for lower electronic states, magnetic ones included. The values in HSE06-D3(BJ), rev-vdW-DF2, RPBE and ωB97M-V are such single points on r²SCAN+rVV10's structures, and not those methods' own minima or saddles. RPBE has no dispersion term, so can put a state that dispersion binds, as it does a large adsorbed molecule, far too high.", "search": "Each changed surface was searched with the potential PET-MAD-S 1.6, learned from r²SCAN without spin, with D3(BJ) added, in 432 to 768 relaxations from random starts, short hot dynamics, ligands placed anew and hops of anions. Only forms in which every ligand is whole and bonded to the reacting atom, and no other metal atom has moved by over 1.6 Å, were counted. Those counts include a deeper search, from new starts and with more moves of anions, for the starting surface, the surface with 1 OH on its Zr atom and 1 F fewer and the surface without its Zr atom and 4 F. The prepared surface stays the start unless DFT puts another form over 0.1 eV lower. A further search began from a form of the state before that DFT had relaxed. The vacancy was also searched without the limit on moves, which found nothing over 0.1 eV below the given form. More starts were then made from these states' forms and their relatives' (with other ligands, or more or fewer, on this slab or a like one), and most were first relaxed and ranked with a second learned potential. Such a start led DFT to the given form of [the starting surface], [the surface with 1 OH on its Zr atom and 1 F fewer] and [the surface without its Zr atom and 4 F]. This record's counts and times leave out that ranking, and the starts that weren't kept. Molecules' shapes and spins were searched with the learned potential OrbMol-v2. DFT relaxed the lowest one or few of each, and its own lowest is given. A lower form may exist."}, "known_errors": ["This sort missed our check against the temperatures at which chlorosilanes and TiCl₄ begin to etch fluoride powders, which tests only an order. Over 17 cases, the energy of an atom's whole removal from one flat face in r²SCAN+rVV10 put 28 of 38 like pairs (74%) in the measured order, where the mark was 75% and chance gives 50%. Those cases rest on seven slabs, and no other ligand or sort of surface was tested.", "A search with twice the effort and another seed led DFT to a form of one of the changed surfaces over 0.1 eV lower in 11 of 46 repeated cases (by up to 1.33 eV). Those repeats were made without any deeper search. On halides, slabs with 1.5 to 2.1 times the atoms changed 12 cases' energies by 0.076 eV on average (2.1% of their mean size), and by at most 0.22. VASP, on the same structures and where it found the same total moments, changed 26 cases' energies by 0.035 eV on average (1.3% of their mean size), and by at most 0.18. A finer k-mesh changed 24 cases' energies by 0.007 eV on average (0.2% of their mean size), and by at most 0.08.", "With two or more ligands on the atom, one search alone can miss a far lower form. ", "Molecules and crystals passed our check of the changes between like cases, against measured or tabulated enthalpies, which include the vibrations that these energies lack. r²SCAN+rVV10's mean errors, with their shares of the enthalpies' mean size, were 0.17 eV (5%) for 19 sublimations of halides, 0.10 eV (9%) for 13 gaseous dimers and adducts, 0.31 eV (33%) for 9 gas reactions that each exchange two to four F for Cl (half of it from InF₃ alone) and 0.33 eV (35%) for 4 reactions that form gaseous acetylacetonates. In the first two groups its values mostly lie above the enthalpies. On r²SCAN+rVV10's structures the four shares were 4, 8, 50 and 52% in HSE06-D3(BJ); 11, 10, 39 and 46% in rev-vdW-DF2; 43, 42, 41 and 53% in RPBE; 4, 5, 35 and 24% in ωB97M-V.", "Energies are electronic ones, extrapolated to no smearing, with no zero-point, thermal or entropy terms and no spin–orbit coupling. They hold for this slab and coverage, and the slab's size wasn't varied for this case.", "These are differences between minima. No barrier was calculated, nor any decomposition of the ligands, and each gas is the one written molecule, though some would condense or form larger ones."], "doubts": ["Some of these results are doubtful; see the notes after them."], "values": [{"quantity": "energy to take up the last ligand from its acid", "definition": "[the starting surface] + H₂O → [the surface with 1 OH on its Zr atom and 1 F fewer] + HF", "eV": {"r²SCAN+rVV10": 0.09, "HSE06-D3(BJ)": 0.3, "rev-vdW-DF2": 0.57, "RPBE": 2.49, "ωB97M-V": 0.08}, "agreement": "The 4 methods with dispersion agree on the sign, and span 0.49 eV. RPBE, without dispersion, has the same sign as r²SCAN+rVV10."}, {"quantity": "energy for the atom to leave with its ligands", "definition": "[the surface with 1 OH on its Zr atom and 1 F fewer] → [the surface without its Zr atom and 4 F] + ZrF₃(OH)", "eV": {"r²SCAN+rVV10": 3.1, "HSE06-D3(BJ)": 2.64, "rev-vdW-DF2": 2.03, "ωB97M-V": 3.1}}, {"quantity": "energy for the atom to leave as its plain halide", "definition": "[the starting surface] → [the surface without its Zr atom and 4 F] + ZrF₄", "eV": {"r²SCAN+rVV10": 2.66, "HSE06-D3(BJ)": 2.46, "rev-vdW-DF2": 2.09, "RPBE": 0.89, "ωB97M-V": 2.71}, "agreement": "The 4 methods with dispersion agree on the sign, and span 0.62 eV, or 23% of r²SCAN+rVV10's value. RPBE, without dispersion, has the same sign as r²SCAN+rVV10."}, {"quantity": "energy of the whole removal from this site", "definition": "[the starting surface] + H₂O → [the surface without its Zr atom and 4 F] + ZrF₃(OH) + HF", "eV": {"r²SCAN+rVV10": 3.18, "HSE06-D3(BJ)": 2.94, "rev-vdW-DF2": 2.6, "RPBE": 1.45, "ωB97M-V": 3.18}, "agreement": "The 4 methods with dispersion agree on the sign, and span 0.58 eV, or 18% of r²SCAN+rVV10's value. RPBE, without dispersion, has the same sign as r²SCAN+rVV10."}], "notes": ["With 1 OH, 1 of the surface's own O has changed site. That state's energy includes this, on which the methods can differ much.", "With 1 OH, the Zr atom has sunk back towards the slab, which undoes part of the rebuilding."], "states": {"about": "All of these are r²SCAN+rVV10's, unless a key names another method. An atom's number is its place in the cell, and a bonded neighbour is any atom within about 1.3 times the sum of the covalent radii. A slab's gap and edges are those of the whole thin slab at its k-points, surface states and underside included, so they aren't the material's own. Where a molecule has no bound empty level, its LUMO is a state of its box. The dipole is the whole cell's, and is positive where its positive end is on top. Numbers differ from state to state. Positions are those of the reacting atom, its ligands and their bonded neighbours, or of the atoms around a vacancy, with the vacuum along +z.", "each": [{"state": "the starting surface", "formula": "Zr₃₆O₄₈F₄₈", "other_starts_relaxed_by_dft_lie_higher_by_eV": [0.19, 0.33, 0.33, 0.37, 0.37, 0.43, 0.43, 0.85], "bonded_neighbours_Å": {"Zr112": "F128 1.89, F131 1.89, F95 1.90, F124 2.22, F130 2.22, F127 2.24"}, "bonds_that_tie_it_to_the_surface_Å": {"Zr112": [2.22, 2.22, 2.24]}, "bader_charges_e": {"Zr112": 2.82}, "gap_eV": {"r²SCAN+rVV10": 4.6, "HSE06-D3(BJ)": 5.74}, "band_edges_from_the_vacuum_eV": {"r²SCAN+rVV10": {"highest_filled": -9.79, "lowest_empty": -5.18}, "HSE06-D3(BJ)": {"highest_filled": -10.65, "lowest_empty": -4.91}}, "dipole_e_Å": -0.2, "positions_Å": "F95 0.27 -3.77 18.82; Zr112 -0.48 -2.16 18.16; F124 -1.20 -0.70 16.65; F127 0.88 -2.41 16.40; F128 -1.99 -1.82 19.26; F130 -1.85 -3.40 16.92; F131 0.73 -0.84 18.77"}, {"state": "the surface with 1 OH on its Zr atom and 1 F fewer", "formula": "Zr₃₆HO₄₉F₄₇", "other_starts_relaxed_by_dft_lie_higher_by_eV": [0.3, 0.3, 0.4, 0.48, 0.53, 0.79, 0.82, 0.82, 0.85], "bonded_neighbours_Å": {"Zr112": "F130 1.88, F118 2.16, F102 2.18, F117 2.30, F94 2.44, O109 2.01, O88 2.23, O132 2.24"}, "bonds_that_tie_it_to_the_surface_Å": {"Zr112": [2.01, 2.16, 2.18, 2.23, 2.3, 2.44]}, "ligands'_bonds_to_metal_atoms_Å": ["OH: O132–Zr98 2.47, O132–Zr107 2.18, O132–Zr112 2.24"], "rise_from_its_starting_place_Å": -2.82, "bader_charges_e": {"Zr112": 2.79, "O132": -1.26, "sum over the ligands": -0.63}, "gap_eV": {"r²SCAN+rVV10": 4.54, "HSE06-D3(BJ)": 5.68}, "band_edges_from_the_vacuum_eV": {"r²SCAN+rVV10": {"highest_filled": -9.5, "lowest_empty": -4.96}, "HSE06-D3(BJ)": {"highest_filled": -10.39, "lowest_empty": -4.7}}, "dipole_e_Å": -0.05, "positions_Å": "O88 -2.95 3.79 13.67; F94 -0.30 2.70 13.40; Zr98 -4.23 5.43 14.23; F102 -0.14 4.97 14.38; Zr107 -4.32 2.12 14.63; O109 -2.24 1.71 15.01; Zr112 -1.50 3.56 15.34; F117 -2.32 5.70 15.45; F118 0.33 2.49 15.73; F130 -1.32 3.90 17.18; O132 -3.66 3.73 15.94; H133 -3.91 3.71 16.87"}, {"state": "H₂O", "formula": "H₂O", "bonded_neighbours_Å": {"H1": "O2 0.96"}, "bader_charges_e": {"H1": 0.57, "O2": -1.14}}, {"state": "HF", "formula": "HF", "bonded_neighbours_Å": {"H1": "F2 0.92"}, "bader_charges_e": {"H1": 0.72, "F2": -0.72}}, {"state": "the surface without its Zr atom and 4 F", "formula": "Zr₃₅O₄₈F₄₄", "other_starts_relaxed_by_dft_lie_higher_by_eV": [0.06, 0.09, 0.1, 0.12, 0.15, 1.17, 1.21, 1.3, 1.33, 1.37], "bonded_neighbours_Å": {"F123": "Zr105 1.89", "F126": "Zr111 1.89", "F121": "Zr102 1.89", "Zr105": "F123 1.89, F99 2.23, O92 2.12, O109 2.15, O89 2.19, O86 2.23, O79 2.25", "F124": "Zr106 1.90", "Zr112": "F127 1.88, F117 2.12, F100 2.24, F114 2.41, O85 2.06, O109 2.15, O89 2.16", "Zr106": "F124 1.90, F119 2.19, O88 2.11, O108 2.13, O85 2.16, O91 2.25, O80 2.30"}, "gap_eV": {"r²SCAN+rVV10": 4.55, "HSE06-D3(BJ)": 5.69}, "dipole_e_Å": 0.01, "positions_Å": "Zr105 8.45 9.46 14.56; Zr106 14.61 13.20 14.60; Zr112 11.37 10.92 15.24; F121 5.50 10.90 16.69; F123 8.24 9.57 16.44; F124 14.81 12.93 16.47; F126 4.81 7.33 17.01"}, {"state": "ZrF₃(OH)", "formula": "ZrHOF₃", "bonded_neighbours_Å": {"Zr1": "O5 1.91, F4 1.91, F3 1.91, F2 1.91"}, "bader_charges_e": {"Zr1": 2.74, "F2": -0.7, "F3": -0.7, "F4": -0.7, "O5": -1.26}, "homo_lumo_gap_eV": {"r²SCAN+rVV10": 7.45, "HSE06-D3(BJ)": 8.77}, "positions_Å": "Zr1 8.26 7.71 8.28; F2 9.33 6.33 7.52; F3 6.67 6.94 8.99; F4 9.23 8.54 9.70; O5 7.82 9.01 6.96; H6 7.62 9.66 6.29"}, {"state": "ZrF₄", "formula": "ZrF₄", "bonded_neighbours_Å": {"Zr1": "F5 1.90, F3 1.90, F2 1.90, F4 1.90"}, "bader_charges_e": {"Zr1": 2.75, "F5": -0.69}}]}, "notes_on_the_results": {"doubts": ["In the surface with 1 OH on its Zr atom and 1 F fewer, 3 atoms that lay over 6 Å from the site have moved by over 0.9 Å, so its energy includes a wider rearrangement, and may depend on the cell."]}, "run_times": ["r²SCAN+rVV10 relaxation in our DFT code, with the learned potential PET-MAD choosing the steps, 40 runs (127 to 133 atoms): 41 to 286 s each on 16 vCPUs (AMD EPYC, AMD EPYC 9755, Intel Xeon).", "r²SCAN+rVV10 single point in our DFT code, with a search for lower electronic states, 40 runs (127 to 133 atoms): 79 to 359 s each on 16 vCPUs (AMD EPYC, AMD EPYC 9755, Intel Xeon, Intel Xeon 6975P-C).", "search for low forms with the learned potential PET-MAD and D3(BJ), 9 runs (127 to 133 atoms): 1,195 to 5,855 s each on 16 vCPUs (AMD EPYC, Intel Xeon).", "search for low forms with the learned potential PET-MAD and D3(BJ), 2 runs (132 atoms): 2,909 to 4,368 s each on 32 vCPUs (AMD EPYC, Intel Xeon).", "rev-vdW-DF2 single point in our DFT code, with a search for lower electronic states, 4 runs (127 to 133 atoms): 92 to 159 s each on 16 vCPUs (AMD EPYC 9755).", "RPBE single point in our DFT code, with a search for lower electronic states, 4 runs (127 to 133 atoms): 79 to 107 s each on 16 vCPUs (AMD EPYC 9755).", "HSE06-D3(BJ) single point in our DFT code, with a search for lower electronic states, 4 runs (127 to 133 atoms): 18 to 20 s each on one H100.", "ωB97M-V single point in our DFT code, with a search for lower electronic states, 4 runs (127 to 133 atoms): 46 to 54 s each on one H100.", "search for a molecule's low forms with the learned potential OrbMol-v2, 4 runs (2 to 6 atoms): 8 to 18 s each on 8 vCPUs (AMD EPYC, Intel Xeon).", "r²SCAN+rVV10 relaxation of a molecule in our DFT code, with the learned potential OrbMol-v2 choosing the steps, 4 runs (2 to 6 atoms): 12 to 52 s each on 16 vCPUs (AMD EPYC, Intel Xeon).", "r²SCAN+rVV10 single point of a molecule in our DFT code, with a search for lower electronic states, 4 runs (2 to 6 atoms): 32 to 71 s each on 8 vCPUs (AMD EPYC).", "rev-vdW-DF2 single point of a molecule in our DFT code, with a search for lower electronic states, 4 runs (2 to 6 atoms): 18 to 35 s each on 8 vCPUs (AMD EPYC).", "RPBE single point of a molecule in our DFT code, with a search for lower electronic states, 4 runs (2 to 6 atoms): 9 to 38 s each on 8 vCPUs (AMD EPYC, Intel Xeon).", "HSE06-D3(BJ) single point of a molecule in our DFT code, with a search for lower electronic states, 2 runs (2 to 3 atoms): 19 to 20 s each on 8 vCPUs (AMD EPYC).", "ωB97M-V single point of a molecule in our DFT code, with a search for lower electronic states, 2 runs (2 to 3 atoms): 66 s each on 8 vCPUs (AMD EPYC).", "HSE06-D3(BJ) single point of a molecule in our DFT code, with a search for lower electronic states (6 atoms): 9 s on one H100.", "ωB97M-V single point of a molecule in our DFT code, with a search for lower electronic states (6 atoms): 16 s on one H100.", "HSE06-D3(BJ) single point of a molecule in our DFT code, with a search for lower electronic states (5 atoms): 12 s on one H200.", "ωB97M-V single point of a molecule in our DFT code, with a search for lower electronic states (5 atoms): 14 s on one H200."]}